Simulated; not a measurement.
{"material": "I4/mcm Zr₂Ni(211) on I4/mmm In(110)", "family": "joints between two conductors", "design": {"substrate": "In", "film": "Zr2Ni", "fit": 1}, "method": "One abrupt interface between two stoichiometric slabs in vacuum, at 0 K, with the film strained to the substrate. Indices are on the axes of each space group's standard setting. Each crystal was relaxed beforehand in r²SCAN+rVV10 in VASP. The learned potential PET-MAD ranked its faces and endings, and with D3 chose the arrangement, and but for magnetic metals and some other magnets set the film's thinning and inner displacements and each slab's far face, which DFT holds as they are. r²SCAN+rVV10 in our DFT code (PAW, 480 eV, dipole correction) relaxed up to 6 Å on each side of the interface, and the same atoms of each slab alone, for up to three pairs of endings. The values are those of the pair with the highest work of separation less the cost of its two cuts, which is the potential's less what the bare slabs gain in DFT.", "check_against_measurements": {"summary": "The works were compared with published values for 30 pairs. The 6 pairs of solid elements, whose values rest on estimated surface energies, were 0.27 J/m² off (root mean square), but the 24 of a metal on a carbide, nitride or boride, mostly measured as liquid drops and then raised by 28% (the median by which the solid metals' calculated surface energies exceed their liquids' measured surface tensions), were 1.3 J/m² too high on average, and their differences hardly beat predicting none (1.15 against 1.26 J/m²). The work functions of 41 faces, nearly all of elements, were 0.31 eV off, and 0.11 eV too low on average. Works between other compounds, and the distance, are unchecked. About a fifth of the library was added after this comparison: most of its magnets, ordered alloys and semimetals, every crystal of over 24 atoms, and those with Pr, Nd or a noble gas.", "properties": {"work of separation": {"bar": "missed, with an error in a change of 1.18 J/m², against a bar of 0.45 and 1.44 for predicting no change", "least_change_taken_as_resolved": "1.45 J/m²"}, "contact potential": {"bar": "missed, with an error in a change of 0.41 eV, against a bar of 0.30 and 0.82 for predicting no change", "least_change_taken_as_resolved": "0.45 eV"}}}, "warnings": ["Nothing tests how far the two crystals would react in time, or whether this interface could be grown. Other faces, endings or oxygen contents can give very different values."], "caution": "Some of these results are doubtful; see the notes after them.", "substrate": {"formula": "In", "space_group": "I4/mmm", "face": "(110)", "cells_in_the_ending": 1, "outer_planes_before_relaxing": "In, In at 2.3 Å", "bare_work_function_eV": 4.11}, "film": {"formula": "Zr2Ni", "space_group": "I4/mcm", "face": "(211)", "cells_in_the_ending": 1, "outer_planes_before_relaxing": "Ni, ZrNi at 1.4 Å, Zr₂ at 1.9 Å, ZrNi at 2.4 Å", "on_the_relaxed_bare_face": "each element's outermost atom lies at a depth of 0.0 Å for Ni and 1.2 Å for Zr", "note": "The lattice lengths are the unstrained crystal's, and the bare levels the strained film's.", "bare_work_function_eV": 4.08}, "fit": "2 cells of Zr₂Ni(211) on 8 of In(110), with [11-3] along [1-10], in 88.3 Å² and 100 atoms; the film is strained by +3.0% and −0.6% in the plane and −1.1% along its normal", "values": {"work_of_separation_J_per_m2": 2.97, "shortest_distance_across_A": 2.58, "contact_potential_eV": -0.03}, "standard_errors": {}, "definitions": {"work_of_separation_J_per_m2": "The energy to part the interface into two relaxed slabs, with the film still strained.", "shortest_distance_across_A": "The shortest distance between an atom of the substrate and one of the film.", "contact_potential_eV": "The film's work function less the substrate's, on the bare faces that join."}, "search": ["the learned potential PET-MAD, with D3's dispersion, relaxed 30 placings of 3 pairs of endings, and has a work of separation of 3.09 J/m² for this one", "Zr₂Ni ends, before relaxing and in one cell of its face, in Ni, ZrNi at 1.4 Å, Zr₂ at 1.9 Å, ZrNi at 2.4 Å"], "other_endings": ["in the same DFT with Zr₂Ni ending in ZrNi, Zr₂ at 0.6 Å, ZrNi at 1.2 Å, ZrNi at 2.6 Å, which ranks 0.11 J/m² behind: contact potential −0.11 eV and work of separation 2.70 J/m², with a bare work function of 4.00 eV for Zr₂Ni and Ni–In nearest across (its joined cell's furthest atom, of In, moved 3.00 Å; less sure, for a rearranged joined cell and a slab that may have changed form)", "in the same DFT with Zr₂Ni ending in Zr, Zr₂ at 0.4 Å, ZrNi at 0.9 Å, ZrNi at 2.4 Å, which ranks 0.36 J/m² behind: contact potential −0.44 eV and work of separation 2.60 J/m², with a bare work function of 3.67 eV for Zr₂Ni and Ni–In nearest across (its joined cell's furthest atom, of In, moved 1.53 Å; less sure, for a rearranged joined cell and a slab that may have changed form)"], "bonding": "shortest distance across 2.58 Å (Ni–In, the film's atom first); contacts within 1.17 times their covalent radii and 0.7 Å of both atoms' shortest: Ni–In 21.5 per nm² at 2.58–2.93 Å, Zr–In 26.0 per nm² at 2.95–3.59 Å", "structure": {"cell_A": [[-6.583, -6.645, 0.0], [3.416, -9.967, 0.0], [0.0, 0.0, 35.84]], "symbols": "In In In In In In In In In In In In In In In In In In In In In In In In In In In In In In In In In In In In In In In In Zr Zr Zr Zr Ni Ni Zr Zr Zr Zr Ni Ni Zr Zr Zr Zr Ni Ni Zr Zr Zr Zr Ni Ni Zr Zr Zr Zr Ni Ni Zr Zr Zr Zr Ni Ni Zr Zr Zr Zr Ni Ni Zr Zr Zr Zr Ni Ni Zr Zr Zr Zr Ni Ni Zr Zr Zr Zr Ni Ni", "substrate_atoms": 40, "positions_from_the_learned_potential_A": [[-3.2, -13.29, 6.89], [-1.55, -11.63, 9.23], [-3.2, -13.29, 11.56], [-2.06, -11.58, 13.89], [1.73, -7.88, 16.78], [-3.23, -9.97, 6.89], [-1.58, -8.31, 9.23], [-3.23, -9.97, 11.56], [-0.81, -8.89, 14.69], [-4.43, -11.52, 15.93], [-3.26, -6.65, 6.89], [-1.61, -4.99, 9.23], [-3.26, -6.64, 11.56], [-2.4, -3.93, 14.97], [-3.34, -8.31, 16.28], [-3.29, -3.32, 6.89], [-1.64, -1.67, 9.23], [-3.29, -3.32, 11.56], [1.88, -11.3, 13.78], [-1.64, -13.28, 16.37], [0.09, -9.97, 6.89], [1.74, -8.31, 9.23], [0.09, -9.97, 11.56], [1.97, -7.91, 13.86], [0.48, -11.14, 16.42], [0.06, -6.65, 6.89], [1.71, -4.99, 9.23], [0.06, -6.64, 11.56], [0.13, -5.08, 13.99], [-1.27, -6.28, 16.37], [0.03, -3.32, 6.89], [-4.91, -8.31, 9.23], [0.03, -3.32, 11.56], [-4.88, -8.66, 13.84], [0.07, -2.93, 16.76], [-6.58, -6.65, 6.89], [-4.94, -4.99, 9.23], [-6.58, -6.64, 11.56], [-4.76, -5.23, 13.8], [-6.3, -6.6, 15.96], [-0.62, -8.7, 28.95], [-1.84, -11.75, 28.63], [-3.74, -14.29, 28.61], [-0.29, -5.7, 28.18], [-1.23, -14.37, 28.11], [-1.63, -7.58, 26.87], [-4.4, -11.57, 26.66], [1.1, -8.12, 26.31], [-1.18, -10.27, 26.17], [-2.39, -13.57, 25.81], [-0.24, -5.78, 25.56], [2.83, -8.87, 24.32], [-1.65, -7.72, 24.15], [-2.83, -10.97, 23.72], [1.55, -6.53, 23.68], [-1.33, -4.78, 23.29], [-2.38, -13.61, 23.08], [-1.03, -11.71, 21.82], [2.79, -8.91, 21.61], [-0.11, -7.19, 21.22], [-3.98, -4.38, 21.14], [-3.46, -12.61, 20.78], [-1.35, -4.86, 20.5], [1.7, -7.96, 19.37], [-1.06, -11.73, 19.07], [-2.2, -14.97, 18.71], [0.49, -5.6, 18.69], [-0.75, -8.84, 18.21], [-3.52, -12.63, 18.11], [-2.08, -10.67, 16.58], [-2.32, -3.71, 28.95], [-3.54, -6.76, 28.63], [-5.45, -9.3, 28.61], [1.42, -10.69, 28.18], [-2.93, -9.38, 28.11], [0.08, -12.57, 26.87], [-6.11, -6.58, 26.66], [-0.61, -3.13, 26.31], [-2.89, -5.28, 26.17], [-4.1, -8.58, 25.81], [1.47, -10.76, 25.56], [1.13, -3.89, 24.32], [0.05, -12.71, 24.15], [-4.54, -5.99, 23.72], [-0.16, -1.55, 23.68], [0.38, -9.77, 23.29], [-4.09, -8.63, 23.08], [-2.73, -6.72, 21.81], [1.08, -3.93, 21.6], [-1.81, -2.21, 21.23], [-2.28, -9.36, 21.13], [-5.16, -7.63, 20.78], [0.35, -9.84, 20.51], [0.01, -2.98, 19.36], [-2.79, -6.76, 19.03], [-3.88, -9.99, 18.68], [2.22, -10.58, 18.74], [-2.44, -3.85, 18.22], [-5.21, -7.65, 18.09], [-3.88, -5.65, 16.64]], "relaxed_positions_A": [[-3.2, -13.29, 6.89], [-1.55, -11.63, 9.23], [-3.2, -13.29, 11.56], [-2.12, -11.56, 13.95], [1.72, -7.89, 16.82], [-3.23, -9.97, 6.89], [-1.58, -8.31, 9.23], [-3.23, -9.97, 11.56], [-0.81, -8.88, 14.74], [-4.46, -11.54, 15.98], [-3.26, -6.65, 6.89], [-1.61, -4.99, 9.23], [-3.26, -6.64, 11.56], [-2.41, -3.96, 15.02], [-3.34, -8.34, 16.32], [-3.29, -3.32, 6.89], [-1.64, -1.67, 9.23], [-3.29, -3.32, 11.56], [1.86, -11.26, 13.82], [-1.62, -13.32, 16.42], [0.09, -9.97, 6.89], [1.74, -8.31, 9.23], [0.09, -9.97, 11.56], [1.99, -7.84, 13.89], [0.48, -11.12, 16.46], [0.06, -6.65, 6.89], [1.71, -4.99, 9.23], [0.06, -6.64, 11.56], [0.09, -5.08, 14.0], [-1.25, -6.29, 16.46], [0.03, -3.32, 6.89], [-4.91, -8.31, 9.23], [0.03, -3.32, 11.56], [-4.94, -8.67, 13.87], [0.05, -2.94, 16.78], [-6.58, -6.65, 6.89], [-4.94, -4.99, 9.23], [-6.58, -6.64, 11.56], [-4.79, -5.23, 13.8], [-6.29, -6.6, 15.97], [-0.61, -8.72, 28.98], [-1.83, -11.77, 28.66], [-3.73, -14.3, 28.64], [-0.28, -5.72, 28.21], [-1.22, -14.39, 28.15], [-1.62, -7.6, 26.9], [-4.39, -11.59, 26.7], [1.11, -8.13, 26.34], [-1.17, -10.28, 26.2], [-2.39, -13.58, 25.85], [-0.23, -5.79, 25.59], [2.84, -8.89, 24.35], [-1.65, -7.74, 24.18], [-2.82, -10.99, 23.75], [1.56, -6.55, 23.72], [-1.32, -4.8, 23.32], [-2.38, -13.63, 23.11], [-1.01, -11.71, 21.86], [2.8, -8.92, 21.64], [-0.08, -7.19, 21.27], [-3.99, -4.38, 21.21], [-3.46, -12.6, 20.83], [-1.34, -4.85, 20.56], [1.72, -7.94, 19.41], [-1.09, -11.73, 19.14], [-2.17, -14.97, 18.8], [0.52, -5.57, 18.76], [-0.74, -8.84, 18.34], [-3.51, -12.65, 18.14], [-2.1, -10.7, 16.64], [-2.32, -3.73, 28.98], [-3.54, -6.78, 28.66], [-5.44, -9.32, 28.64], [1.42, -10.7, 28.21], [-2.93, -9.4, 28.15], [0.09, -12.59, 26.9], [-6.1, -6.6, 26.7], [-0.6, -3.15, 26.34], [-2.88, -5.3, 26.2], [-4.09, -8.6, 25.85], [1.47, -10.78, 25.59], [1.13, -3.9, 24.35], [0.06, -12.73, 24.18], [-4.53, -6.01, 23.75], [-0.15, -1.57, 23.72], [0.39, -9.79, 23.32], [-4.08, -8.65, 23.11], [-2.72, -6.73, 21.85], [1.09, -3.94, 21.64], [-1.78, -2.2, 21.27], [-2.3, -9.37, 21.2], [-5.17, -7.62, 20.84], [0.36, -9.83, 20.57], [0.02, -2.95, 19.38], [-2.8, -6.76, 19.12], [-3.87, -9.98, 18.76], [2.24, -10.53, 18.77], [-2.42, -3.83, 18.35], [-5.2, -7.66, 18.11], [-3.88, -5.71, 16.74]], "largest_force_eV_per_A": 0.022}, "notes_on_the_results": {"warnings": ["The joined cell has rearranged, moving an atom of In in In by 2.2 Å, and another search could end elsewhere.", "The calculated cell of In differs in shape from its measured one by over 5%, so the fit and the strains may not be the real crystal's.", "In the joined cell, through much of the slab of In, some distances between neighbours have changed by about 0.5 Å beyond any strain, so it may no longer have the structure that is named."]}, "run_times": ["structure search with the learned potential PET-MAD and D3 (100 atoms): 201 s on 16 vCPUs (AMD EPYC).", "r²SCAN+rVV10 relaxation of a slab in our DFT code, 7 runs (40 to 100 atoms): 37 to 235 s each on 16 vCPUs (AMD EPYC).", "r²SCAN+rVV10 single point of a slab in our DFT code, 7 runs (40 to 100 atoms): 45 to 261 s each on 16 vCPUs (AMD EPYC, Intel Xeon)."]}